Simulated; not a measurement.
{"formula": "TaRhIr2", "space_group": "P4/mmm", "property": "orbital make-up of the electronic states", "method": {"name": "r²SCAN, with Löwdin's projections of the states", "program": "our DFT code", "known_error": "In our tests on 61 crystals, our DFT code and VASP agreed within 0.05 eV on a centre and 1 point on a share nine times in ten, but another choice of orbitals often changes a share by 10 to 60% of itself, and typically moves a centre by 0.1 eV, or by 0.3 for an early metal's d and 0.7 for a metal's p."}, "notes": ["Our DFT code projects the states on free atoms' orbitals, made orthogonal by Löwdin's method, and our own script averages over energy, so counts and shares are approximate.", "A shell's centre is the mean energy of the middle 80% of its filled states, over all its element's atoms, and its marks are the means around their 10% and 90% points. Its count includes its share of the bonds, so a formally empty shell has one too.", "Energies are from the Fermi level, and states are counted down to −12 eV, or −17 for Ta 5d. A shell may have gaps between its marks, so its centre is a mean and needn't be a level. Weight in a distant band can pull a mark far out, and the centre too.", "Densities of states are of both spins, and are converged to about 5%, except beside narrow peaks and in dips. Those at the Fermi level are averaged over about 0.1 eV, so beside a steep edge they take in its tail.", "The rest of the states lies in shells that aren't named, such as most elements' outer s, or in no orbital, as between the atoms. Most metals' empty p shells aren't projected on, so their neighbours' counts and shares take in part of that weight.", "These states are calculated without spin–orbit coupling, which would split Ir 5d and Ta 5d."], "values": {"filled_shells": {"Ta 5d": {"electrons_per_atom": 3.8, "centre_eV": -3.74, "lower_mark_eV": -6.4, "upper_mark_eV": -1.2}, "Rh 4d": {"electrons_per_atom": 8.2, "centre_eV": -3.3, "lower_mark_eV": -5.9, "upper_mark_eV": -1.1}, "Ir 5d": {"electrons_per_atom": 7.9, "centre_eV": -3.55, "lower_mark_eV": -6.0, "upper_mark_eV": -1.1}}, "states_at_the_fermi_level_per_eV_per_atom": 0.34, "mean_states_per_eV_per_atom_in_ranges_from_the_fermi_level": {"−1.5 to 0 eV": 0.81, "−0.3 to 0 eV": 0.38, "0 to 0.3 eV": 0.33, "0 to 1.5 eV": 0.45}, "shares_at_the_fermi_level_percent": {"Ir 5d": 56, "Rh 4d": 24, "Ta 5d": 9, "the rest": 11}, "states_at_the_fermi_level_per_eV_per_atom_of_its_element": {"Ta 5d": 0.13, "Rh 4d": 0.33, "Ir 5d": 0.38}}, "structure": {"cell": {"a": 3.896, "c": 3.869}, "sites": [["Ta", "1a", 0, 0, 0], ["Rh", "1c", 0.5, 0.5, 0], ["Ir", "2e", 0, 0.5, 0.5]], "relaxed_in": "r²SCAN", "starting_structure": "a calculated one from the Alexandria database"}, "ground_state": {"method": "r²SCAN", "program": "our DFT code", "energy_above_hull_meV_per_atom": 0, "magnetic_order": "none"}, "notes_on_the_results": {"notes": ["Within 1.5 eV of the Fermi level the density of states, per eV and atom and averaged over about 0.1 eV, is highest (1.32) at the lower end of that range. Within 1.5 eV of the Fermi level it is lowest (0.30) at +1.10 eV."]}, "run_times": {"this_property": ["Our DFT code, r²SCAN single point with density of states (4 atoms, 9×9×9 k-mesh, 17×17×17 k-mesh for the density of states): 19 s on 4 vCPUs (AMD EPYC)."]}}